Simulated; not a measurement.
{"formula": "LiIn", "space_group": "Fd-3m", "property": "relaxed structure and ground state", "method": {"name": "SCAN", "program": "VASP 6.6.1", "in_general": "The crystal is relaxed with density functional theory in VASP, a plane-wave PAW code, using SCAN, a meta-GGA functional, with spin. DFT starts from a learned potential's guess (PET-MAD or PET-OMat) where that lies near the starting structure, and from the starting structure too where the guess goes far. A few collinear magnetic orders are tried wherever a moment survives, and the relaxation keeps the starting symmetry unless such an order lowers it. All this is at 0 K, for perfectly ordered crystals, without zero-point energy, spin–orbit coupling, a Hubbard U or long-range dispersion forces. VASP gives the energies, forces and stresses, and our own optimiser moves the atoms and the cell, with the stress corrected for the finite cutoff."}, "structure": {"origin_choice": 2, "cell": {"a": 6.788}, "sites": [["Li", "8a", 0.125, 0.125, 0.125], ["In", "8b", 0.375, 0.375, 0.375]], "relaxed_in": "SCAN", "starting_structure": "a measured one from the Crystallography Open Database", "before_relaxation": {"space_group": "Fd-3m", "origin_choice": 2, "cell": {"a": 6.786}, "sites": [["Li", "8a", 0.125, 0.125, 0.125], ["In", "8b", 0.375, 0.375, 0.375]]}}, "values": {"volume_Å3_per_atom": 19.55, "density_g_per_cm3": 5.17, "formation_energy_eV_per_atom": -0.433, "band_gap_eV": 0.0, "magnetic_order": "none"}, "measured": ["Measured at an unlisted temperature: a = 6.786 Å (Zeitschrift für Physikalische Chemie, Abteilung B: Chemie der Elementarprozesse, Aufbau der Materie 20, 245, 1933; COD 1539527). Cells that old were often given in kX units, and so may be 0.2% too short. The relaxed volume is 0.1% larger."], "notes_on_the_results": {"notes": ["Relaxed LiIn: space group Fd-3m, 4 atoms in the primitive cell, 19.55 Å³ per atom, 5.17 g/cm³", "Neighbours: Li has 4 Li at 2.94 Å and 10 In (4 at 2.94 and 6 at 3.39 Å). In has 10 Li (4 at 2.94 and 6 at 3.39 Å) and 4 In at 2.94 Å.", "Formation energy: −0.433 eV per atom, from bcc Li (space group Im-3m) and tetragonal In (space group I4/mmm).", "Magnetism: no moments survive from a start with parallel spins.", "Band gap (SCAN): none, as the valence and conduction bands overlap, by at least 0.67 eV. The density of states at the Fermi level, averaged over about 0.1 eV, is 0.16 per eV per atom."]}, "run_times": {"this_calculation": ["VASP, SCAN single point (4 atoms, 4×4×4 k-mesh, spin-polarised, light settings): 50 s on 4 vCPUs (AMD EPYC).", "The learned potential PET-OMat, finite-difference Hessian to precondition DFT's relaxation, 2 runs (4 atoms): 9 s each on 4 vCPUs (AMD EPYC).", "VASP, SCAN relaxation, 2 runs (4 atoms, 3 steps): 2.5 min (6×6×6 k-mesh) and 6.6 min (11×11×11 k-mesh) on 4 vCPUs (AMD EPYC).", "VASP, SCAN single point with band energies (4 atoms, 8×8×8 k-mesh, bands at 270 k-points): 8.3 min on 4 vCPUs (AMD EPYC).", "Together these used 74 vCPU-minutes."]}}